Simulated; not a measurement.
{"formula": "ZrTiSb", "space_group": "I4/mmm", "property": "magnetic ground state among collinear orders", "method": {"name": "r²SCAN", "program": "dft", "known_error": "On metals with no moment on V to Ni or in an f shell in our tests, it told rightly whether a magnet has a net moment or is an antiferromagnet in 4 of 7, gave moments to 7 of 18 that have no magnetic order, and made weak magnets' moments several times too large. Its competing phases and elements may have used any of our builds. Put on one zero, their energies agreed within 0.13 meV per atom in nine of ten, but about one magnetic run in fifty ended in another state."}, "notes": ["The moments are spins alone, and a site's is that within a sphere whose radius is about 0.4 of its atom's shortest bond.", "The values with spin–orbit coupling rest on a further run, with no atom moved and the spins started along c. All the others leave it out."], "caution": "Some of these results are doubtful; see the notes after them.", "values": {"magnetic_order": "antiferromagnetic", "kind_of_order_is_decided_in_this_method": true, "net_moment_μB_per_formula_unit": 0.0, "site_moments_μB": {"Zr": [0.04, -0.04, 0.0], "Ti": [0.55, -0.55, 0.51, -0.51]}, "with_spin_orbit": {"sizes_of_spin_moments_μB": {"Ti": 0.53}}, "without_it_on_the_same_k_points": {"sizes_of_spin_moments_μB": {"Ti": 0.53}}, "list_of_orders": [{"order": "the ground state's order (spins opposed in half of the Ti–Ti pairs at 2.82 Å, half of the bridged Ti–Ti pairs at 3.98 Å and half of the Ti–Ti pairs at 7.79 Å)", "energy_meV_per_magnetic_atom": -3.7}, {"order": "parallel spins (0.1 μB on Ti)", "energy_meV_per_magnetic_atom": 0}, {"order": "spins opposed in none of the Ti–Ti pairs at 2.82 Å, none of the bridged Ti–Ti pairs at 3.98 Å and all of the Ti–Ti pairs at 7.79 Å (0.2 μB on Ti)", "energy_meV_per_magnetic_atom": 1.1}, {"order": "spins opposed in all of the Ti–Ti pairs at 2.82 Å, none of the bridged Ti–Ti pairs at 3.98 Å and none of the Ti–Ti pairs at 7.79 Å (0.2 μB on Ti)", "energy_meV_per_magnetic_atom": 6.6}]}, "structure": {"cell": {"a": 4.001, "c": 15.495}, "sites": [["Zr", "4e", 0, 0, 0.1775], ["Ti", "4c", 0, 0.5, 0], ["Sb", "4e", 0, 0, 0.3688]], "relaxed_in": "r²SCAN", "starting_structure": "a calculated one from the Open Quantum Materials Database"}, "ground_state": {"method": "r²SCAN", "program": "dft", "energy_above_hull_meV_per_atom": 0}, "notes_on_the_results": {"notes": ["By their coarse meshes of k-points, the list's energies can be several meV off.", "Spins are opposed in half of the Ti–Ti pairs at 2.83 Å and in half at 4.00 Å. The spins form (101) layers 1.9 Å apart, two up and two down. Only some starts reach its moments, and DFT often gives such a metal moments that the real one lacks, so this one's may not be real.", "This is the lowest state found from nine collinear starts. The list's distances and energies, per Ti, are from rougher runs with fewer k-points, on the structure relaxed from parallel spins. With the two compared states relaxed and with the full k-points, this state lies 9.8 meV per Ti below parallel spins. The list leaves out the state without moments, which lies at +1.9.", "In its magnetic order, a distortion strains the crystal by up to 0.5% and shifts atoms by up to 0.02 Å, which is averaged out in the structure that is given."]}}